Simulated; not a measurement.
{"formula": "Cu3PS4", "space_group": "Pmn2_1", "property": "an insulator's quasiparticle gap, as photoemission measures it", "method": {"name": "G₀W₀, starting from the crystal as relaxed in r²SCAN", "program": "dft", "settings": {"start": "PBE"}, "as_run": ["G₀W₀ from PBE, by the DFT code, on the structure that r²SCAN relaxed in the DFT code, with the screening's full dependence on frequency and without spin–orbit coupling or phonons."], "by_quantity": ["band gap, least direct gap: G₀W₀ from PBE"], "in_general": "One step of many-body perturbation theory corrects a starting functional's band edges for screened exchange and correlation. Excitons, phonons and spin–orbit coupling, which usually lower absorption edges, are left out. Started from r²SCAN it averaged 0.1 eV above 24 simple solids' measured gaps, and started from HSE06 0.3, scattering by 0.2. Those tests extrapolated the basis, where this calculation takes the DFT code's correction for it, and their errors needn't hold where compact d or f levels form a band edge. The DFT code calculates the quasiparticle levels. Our own scripts extrapolate them in k-points, apply the DFT code's correction for the incomplete basis, interpolate the corrections onto the crystal's denser bands, and for heavy atoms may estimate spin–orbit coupling from its effect in r²SCAN.", "caveats": ["One step of GW depends on its start. From PBE it usually leaves gaps too narrow, most with shallow filled d levels, or where it more than doubles PBE's gap."]}, "notes": ["G₀W₀ from PBE, by the DFT code, on the structure that r²SCAN relaxed in the DFT code, with the screening's full dependence on frequency and without spin–orbit coupling or phonons."], "caution": "Some of these results are doubtful; see the notes after them.", "structure": {"cell": {"a": 7.22, "b": 6.291, "c": 6.038}, "sites": [["Cu", "2a", 0, 0.1514, 0], ["Cu", "4b", 0.2471, 0.3248, 0.4924], ["P", "2a", 0, 0.8256, 0.5027], ["S", "2a", 0, 0.1355, 0.6231], ["S", "2a", 0, 0.8213, 0.158], ["S", "4b", 0.2372, 0.668, 0.6183]], "relaxed_in": "r²SCAN", "starting_structure": "a measured one from the Crystallography Open Database"}, "values": {"band_gap_by_G₀W₀_from_PBE_in_eV": 2.15, "least_direct_gap_by_G₀W₀_from_PBE_in_eV": 2.18, "excess_of_the_least_direct_gap_over_the_band_gap_by_G₀W₀_from_PBE_in_eV": 0.03}, "notes_on_the_results": {"notes": ["Band gap by G₀W₀: 2.15 eV, indirect, from Γ to a point near k = (0, 0, 0.4). The least direct gap is 2.18 eV, at Γ. Other k-points, in another valley or along a flat band, lie so near an edge in energy that whether the gap is direct is too close to tell. Taken at face value, the valence band is 0.05 eV lower at the zone-boundary point k = (0, 0.5, 0) than at Γ, and the conduction band is 0.03 eV higher at Γ than at a point near k = (0, 0, 0.4). In r²SCAN the valence-band top is at the zone-boundary point k = (0, 0.5, 0), where G₀W₀'s band is too near its own top to tell which is higher. Here k is in the reciprocal axes of the conventional cell.", "In PBE, G₀W₀'s two edge states lie 1.18 eV apart. With bare exact exchange in place of PBE's exchange and correlation they would lie 9.4 eV apart, so screening takes back 7.2 eV. The quasiparticles' weights Z are 0.71 at the top and 0.74 at the bottom.", "Convergence: 27 k-points, with the screening and the empty bands cut off at 100 eV, give an unconverged 1.82 eV between the final edge states. Extrapolating the mesh, from 8 and 27 points, changes that by +0.03 eV. The DFT code's own correction for the incomplete basis, taken from two further runs on that finer mesh, one without it and one with it and with the program's own choice of bands and screening cutoff, changes those states' separation by +0.30 eV. An edge lies between the mesh's points, where the correction is interpolated. The numerical error is about ±0.25 eV, mostly from the basis. That error's share from the basis isn't measured for this crystal, but is taken as 40% of the correction, and at least 0.25 eV.", "The compact d levels of Cu converge very slowly with the basis in GW, so where they form a band edge, the gap rests on the DFT code's correction for that basis, and may be off by a few tenths of an eV. Spin–orbit coupling changes r²SCAN's gap by under 0.02 eV."], "on_the_method": {"caveats": ["The compact d levels of Cu converge very slowly with the basis in GW, so where they form a band edge, the gap rests on the DFT code's correction for that basis, and may be off by a few tenths of an eV.", "An edge lies between the mesh's points, where the correction is interpolated. The numerical error is about ±0.25 eV, mostly from the basis. That error's share from the basis isn't measured for this crystal, but is taken as 40% of the correction, and at least 0.25 eV."], "uncertainty_of_the_calculation": {"band gap": "0.25 eV"}}}, "run_times": {"this_calculation": ["G₀W₀@PBE quasiparticle energies with their ground state (16 atoms, 8 k-points, 709 bands, 100 eV screening cutoff): 3.4 min on 4 vCPUs (AMD EPYC).", "G₀W₀@PBE quasiparticle energies with their ground state (16 atoms, 3×3×3 k-mesh, 709 bands, 100 eV screening cutoff): 7.6 min on 16 vCPUs (Intel Xeon).", "G₀W₀@PBE quasiparticle energies without the basis correction, with their ground state (16 atoms, 3×3×3 k-mesh, 709 bands, 100 eV screening cutoff): 3.1 min on 4 vCPUs (Intel Xeon).", "G₀W₀@PBE quasiparticle energies with the basis correction, with their ground state (16 atoms, 3×3×3 k-mesh, 454 bands, 100 eV screening cutoff): 2.7 min on 4 vCPUs (Intel Xeon).", "r²SCAN single point with band energies, 2 runs (16 atoms, 36 k-points): 13 s (bands at 1 k-point) and 15 s (bands at 7 k-points) on 4 vCPUs (AMD EPYC).", "r²SCAN+SOC single point with band energies (16 atoms, 36 k-points, with a search for the band edges over many further k-points): 26 s on 16 vCPUs (AMD EPYC).", "Together these used 2.8 vCPU-hours."]}}